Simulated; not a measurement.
{"formula": "Y2Pd2Ge", "space_group": "C2/c", "property": "optical response and colour of a metal", "method": {"name": "r²SCAN", "program": "dft", "known_error": "In our tests on 21 metals, its reflectance near 633 nm missed the measured one by 4 percentage points in the median, but by 19 to 28 in copper, TiN and AuAl₂, and in an earlier test by 38 in VN."}, "notes": ["The spectrum is that of independent particles, without local fields or spin–orbit coupling. The free electrons' damping isn't calculated, but taken as 0.1 eV. The transitions between bands are smeared by 0.1 eV, and their lifetimes, which would smooth peaks and dips, are left out.", "A reflectance is a flat surface's at normal incidence, and the colour is that of its mirror reflection in daylight. They and ε are means over polarisations. The film is free-standing and has that mean ε, and the sunlight is AM1.5G. The sphere is far smaller than the wavelength, and a value for a range is a mean over photon energy.", "The lowest plasmon is taken as the first energy at which ε₁ rises through zero with an ε₂ under 2, or under 5 if that zero is sharp. The strongest peak of energy loss can lie far higher. Over 8 eV ε₁ often grazes zero, so the plasmon can be many eV wide, and another zero could have counted. Its energy hasn't been tested against measurement."], "values": {"unscreened_plasma_energy_of_free_electrons_eV": 1.9, "least_unscreened_plasma_energy_over_polarisations_eV": 1.67, "polarisation_of_plasmon_and_onset": "in the direction in which the crystal conducts best", "lowest_plasmon_eV": 13.43, "interband_onset_eV": null, "reflectance_percent": {"450 nm": 44, "550 nm": 50, "633 nm": 52, "650 nm": 53}, "permittivity_at_633_nm": {"ε1": -0.26, "ε2": 18}, "interband_ε2": {"0.5 eV": 41, "0.75 eV": 43, "1 eV": 34, "1.25 eV": 34, "1.5 eV": 27, "2 eV": 18, "3 eV": 10, "5 eV": 8.3}, "plasmonic_quality_−ε1/ε2_at_633_nm": 0.01, "colour_CIELAB": {"L*": 76, "a*": 0, "b*": 6, "C*": 6}, "sunlight_absorbed_by_an_opaque_piece_percent": 46, "daylight_through_a_10_nm_film_percent": 28, "width_of_hyperbolic_range_eV": 0.0, "absorption_of_a_small_sphere_in_water_um2_per_um3": {"400 to 700 nm": 18, "700 to 1350 nm": 4.9}, "mean_interband_ε2_from_800_to_2500_nm": 36}, "structure": {"cell": {"a": 9.511, "b": 6.022, "c": 7.522, "beta": 109.77}, "sites": [["Y", "8f", 0.1619, 0.1159, 0.1572], ["Pd", "8f", 0.1159, 0.3756, 0.4703], ["Ge", "4e", 0, 0.7158, 0.25]], "relaxed_in": "r²SCAN", "starting_structure": "a calculated one from the Alexandria database"}, "ground_state": {"method": "r²SCAN", "program": "dft", "energy_above_hull_meV_per_atom": 64, "magnetic_order": "none"}, "notes_on_the_results": {"notes": ["The free electrons' plasma energy is 1.90 eV (2.1 at 24° from a, 1.9 along b and 1.7 at 44° from c). The plasmon is given for light polarised in the direction in which the crystal conducts best. That polarisation's ε₁ first rises through zero at 0.25 eV, but with an ε₂ of 83 that is too damped to count as a plasmon. The lowest zero that is sharp, or has little loss, is the plasmon at 13.43 eV.", "For light polarised in the direction in which the crystal conducts best, the ε₂ of the transitions between bands is already over 1 at 0.3 eV, the lowest energy that is looked at, so no onset is given. A clear window, in which it stays under 1 just above the plasmon, is looked for only where the plasmon lies under 5 eV.", "At 633 nm, by axis, ε is −2.9 + 20i at 22° from a, −0.02 + 14i along b and 2.1 + 20i at 42° from c. Depending on the polarisation, the reflectance runs from 48 to 56%, a contrast of 8 points.", "The absorption of a small sphere of it in water has no strong, clear peak between 0.5 and 5 eV, but rises to 59 μm² per μm³ by 5 eV. The sphere's plasmon needs ε₁ near −3.5 and a small ε₂.", "From 1.28 eV to 3.20 eV, ε₁ is negative for one polarisation and positive for another, and that is the widest of several such stretches. But to count as hyperbolic it has to be larger in size than ε₂ in both, and no such range is 0.05 eV wide. Within that stretch it comes nearest at 1.57 eV, where ε is −5.0 + 27i at 33° from c and 5.2 + 27i at 52° from a."]}, "run_times": {"this_property": ["r²SCAN single point with independent-particle optics (10 atoms, 300 k-points, 150-point k-mesh for the optics, 172 bands, k·p interpolation between the k-points): 53 s on 16 vCPUs (AMD EPYC)."]}}